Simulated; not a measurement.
{"formula": "YVO4", "space_group": "I4_1/amd", "property": "the electronic permittivity and Born charges in a chosen functional, on the same structure", "method": {"name": "the electrons' response, starting from the crystal as relaxed in r²SCAN", "program": "our DFT code", "settings": {"functional": "r2scan"}, "run_in": "r²SCAN", "as_run": ["Our DFT code calculated the response to a field by perturbation theory in r²SCAN, on the structure from r²SCAN."], "by_quantity": ["birefringence: r²SCAN, on the structure from r²SCAN, of the electrons alone, at long wavelengths; in size", "electronic permittivity: r²SCAN, on the structure from r²SCAN", "refractive index: r²SCAN, on the structure from r²SCAN, of the electrons alone, at long wavelengths"], "in_general": "Perturbation theory in the chosen functional, with no U, gives the electrons' response to a uniform field, with local fields and exchange and correlation. The structure and magnetic order stay the ground state's, so a difference between functionals is the electrons' alone. Against about 20 crystals' measurements, the mean permittivity in PBEsol was typically 10% high, in r²SCAN 4% high and in HSE06 2% off, more at narrow gaps. Our DFT code, or in a repeat VASP, gives the permittivity and the Born charges, and our own scripts impose the crystal's symmetry and the charges' sum rule, and take square roots for the indices."}, "notes": ["Our DFT code calculated the response to a field by perturbation theory in r²SCAN, on the structure from r²SCAN."], "values": {"electronic_permittivity_in_r²SCAN": 3.96, "refractive_index_in_r²SCAN": 1.99, "birefringence_in_r²SCAN": 0.189}, "structure": {"origin_choice": 2, "cell": {"a": 7.129, "c": 6.284}, "sites": [["Y", "4a", 0, 0.75, 0.125], ["V", "4b", 0, 0.25, 0.375], ["O", "16h", 0, 0.066, 0.2014]], "relaxed_in": "r²SCAN", "starting_structure": "a measured one from the Crystallography Open Database"}, "notes_on_the_results": {"notes": ["Electronic permittivity ε∞, with the ions held: 3.71 in the plane of a and b and 4.47 along c, with a mean of 3.96. Well below the gap and above the vibrations, the mean gives a refractive index of 1.990, and the birefringence is 0.189, with the higher index for a field along c.", "Born charges in e, as means over directions: Y +4.37, V +3.82 (principal values +3.38, +3.38 and +4.70), O −2.05 (principal values −3.87, −1.46 and −0.81)."]}, "run_times": {"this_calculation": ["Our DFT code, r²SCAN single point (12 atoms, 4×4×4 k-mesh): 3 s on 4 vCPUs (AMD EPYC).", "Our DFT code, r²SCAN DFPT permittivity and Born charges with their ground state (12 atoms, 4×4×4 k-mesh): 61 s on 4 vCPUs (AMD EPYC).", "Together these used 4.3 vCPU-minutes."]}}